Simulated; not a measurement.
{"formula": "Fe2Pt", "space_group": "Fd-3m", "property": "magnetocrystalline anisotropy and orbital moments", "method": {"name": "r²SCAN with spin–orbit coupling, by second variation with a local stand-in for r²SCAN's exchange–correlation kernel in the spins' response", "program": "dft", "known_error": "We haven't tested its orbital moments against measurements."}, "notes": ["Orbital moments are means over a site's atoms, within atomic spheres, in second variation, and positive where parallel to the atom's spin.", "The finest k-mesh has 512 points, with 55 empty bands and a smearing of 0.1 eV.", "The remaining notes are on the crystal's structure and ground state.", "r²SCAN puts the magnetic metals Cr, Fe and Co too low in energy beside many of their compounds, so one that has been made can seem unstable, most of all where that element is among its competing phases.", "r²SCAN can give a metal moments that are too large, or that the real one lacks, and can choose the wrong order."], "structure": {"origin_choice": 2, "cell": {"a": 6.776}, "sites": [["Fe", "16c", 0, 0, 0], ["Pt", "8b", 0.375, 0.375, 0.375]], "relaxed_in": "r²SCAN", "starting_structure": "a calculated one from the Open Quantum Materials Database"}, "values": {"anisotropy_constant_MJ_per_m3": null, "spin_magnetisation_T": 1.78, "orbital_moments_μB": {"spins along a": {"Fe": 0.047, "Pt": 0.059}}}, "ground_state": {"method": "r²SCAN", "program": "dft", "energy_above_hull_meV_per_atom": 90, "magnetic_order": "ferromagnetic"}, "notes_on_the_results": {"notes": ["Spin–orbit coupling is added to the collinear state by second variation. In r²SCAN the spin moments within atomic spheres are Fe 2.88, Pt 0.37 μB.", "The crystal and its order are cubic, so to second order in the coupling no direction is favoured. The fourth-order constant that is left isn't calculated. In a metal it is usually some hundredths of a MJ/m³, but can be much more where an atom has a large orbital moment.", "The remaining notes are on the crystal's structure and ground state.", "Another structure of this formula, one from Alexandria in space group I4_1/amd, lies 55 meV per atom below the crystal."]}, "run_times": {"this_property": ["r²SCAN single point with force-theorem magnetic anisotropy (6 atoms, 8×8×8 k-mesh, spin-polarised): 29 s on 4 vCPUs (AMD EPYC)."]}}